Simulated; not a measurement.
{"formula": "BaLaMg2", "space_group": "P4/mmm", "property": "optical response and colour of a metal", "method": {"name": "r²SCAN", "program": "dft", "known_error": "In our tests on 21 metals, its reflectance near 633 nm missed the measured one by 4 percentage points in the median, but by 19 to 28 in copper, TiN and AuAl₂, and in an earlier test by 38 in VN."}, "notes": ["The spectrum is that of independent particles, without local fields or spin–orbit coupling. The free electrons' damping isn't calculated, but taken as 0.1 eV. The transitions between bands are smeared by 0.1 eV, and their lifetimes, which would smooth peaks and dips, are left out.", "A reflectance is a flat surface's at normal incidence, and the colour is that of its mirror reflection in daylight. They and ε are means over polarisations. The film is free-standing and has that mean ε, and the sunlight is AM1.5G. The sphere is far smaller than the wavelength, and a value for a range is a mean over photon energy. The dip is the lowest clear local minimum from 390 to 750 nm, and its place is only rough.", "These are the figures of the magnetic order that is given, and can change much with that order. The plasma energy and colour can be far off if the moments are false. r²SCAN misplaces the f levels of La, so the transitions from or to them are unreliable.", "The lowest plasmon is taken as the first energy at which ε₁ rises through zero with an ε₂ under 2, or under 5 if that zero is sharp. The strongest peak of energy loss can lie far higher. Over 8 eV ε₁ often grazes zero, so the plasmon can be many eV wide, and another zero could have counted. Its energy hasn't been tested against measurement."], "caution": "The crystal's structure or ground state is in some doubt; see the notes after the results.", "structure": {"cell": {"a": 4.169, "c": 8.406}, "sites": [["Ba", "1a", 0, 0, 0], ["La", "1b", 0, 0, 0.5], ["Mg", "2h", 0.5, 0.5, 0.2869]], "relaxed_in": "r²SCAN", "starting_structure": "a calculated one from the Alexandria database"}, "values": {"unscreened_plasma_energy_of_free_electrons_eV": 3.13, "least_unscreened_plasma_energy_over_polarisations_eV": 2.7, "polarisation_of_plasmon_and_onset": "across c", "lowest_plasmon_eV": 9.28, "interband_onset_eV": null, "reflectance_percent": {"450 nm": 48, "550 nm": 59, "633 nm": 54, "650 nm": 54}, "permittivity_at_633_nm": {"ε1": -3.5, "ε2": 14}, "dip_in_reflectance": {"wavelength_nm": 470, "reflectance_percent": 48}, "interband_ε2": {"0.5 eV": 52, "0.75 eV": 42, "1 eV": 26, "1.25 eV": 20, "1.5 eV": 18, "2 eV": 14, "3 eV": 8.4, "5 eV": 3.6}, "plasmonic_quality_−ε1/ε2_at_633_nm": 0.25, "colour_CIELAB": {"L*": 80, "a*": -5, "b*": 8, "C*": 9}, "sunlight_absorbed_by_an_opaque_piece_percent": 42, "daylight_through_a_10_nm_film_percent": 34, "width_of_hyperbolic_range_eV": 0.0, "absorption_of_a_small_sphere_in_water_um2_per_um3": {"400 to 700 nm": 26, "700 to 1350 nm": 7.4}, "mean_interband_ε2_from_800_to_2500_nm": 30}, "ground_state": {"method": "r²SCAN", "program": "dft", "energy_above_hull_meV_per_atom": 39, "magnetic_order": "ferromagnetic", "kind_of_order_is_decided_in_this_method": false}, "notes_on_the_results": {"notes": ["The free electrons' plasma energy is 3.13 eV (3.3 across c and 2.7 along c). The plasmon is given for light polarised across c, where the crystal conducts best. With the transitions between bands, the lowest plasmon lies at 9.28 eV, where that polarisation's ε₁ rises through zero and ε₂, with the free electrons' part, is 0.25.", "Up to 8 eV, the mean ε₂ of the transitions between bands has a local peak of 1.1 at 7.7 eV. For light polarised across c, the ε₂ of the transitions between bands is already over 1 at 0.3 eV, the lowest energy that is looked at, so no onset is given. A clear window, in which it stays under 1 just above the plasmon, is looked for only where the plasmon lies under 5 eV.", "At 633 nm, depending on the polarisation, it reflects 55% across c and 50% along c, a contrast of 5 points.", "The absorption of a small sphere of it in water has no strong, clear peak between 0.5 and 5 eV, but rises to 141 μm² per μm³ by 5 eV. The sphere's plasmon needs ε₁ near −3.5 and a small ε₂.", "From 0.35 eV to 0.58 eV, ε₁ is negative for one polarisation and positive for another, and that is the widest of several such stretches. But to count as hyperbolic it has to be larger in size than ε₂ in both, and no such range is 0.05 eV wide. Within that stretch it comes nearest at 0.44 eV, where ε is −21 + 57i across c and 13 + 67i along c.", "The remaining notes are on the crystal's structure and ground state.", "The magnetic order is undecided, since the lowest states are too close to rank with confidence. DFT often gives a metal weak moments that the real one lacks, so this one's may not be real."]}, "run_times": {"this_property": ["r²SCAN single point with independent-particle optics (4 atoms, 1,440 k-points, 720-point k-mesh for the optics, 79 bands, k·p interpolation between the k-points, spin-polarised): 2.0 min on 4 vCPUs (AMD EPYC)."]}}